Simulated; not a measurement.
{"formula": "Cr5Fe3", "space_group": "Cmmm", "property": "altermagnetism and spin splitting", "method": {"name": "r²SCAN", "program": "dft", "known_error": "Its classing of a given order agreed with a second analysis for all 137 antiferromagnets in our tests, so it is as sure as the calculated order and structure."}, "notes": ["The remaining notes are on the crystal's structure and ground state.", "r²SCAN puts the magnetic metals Cr, Fe and Co too low in energy beside many of their compounds, so one that has been made can seem unstable, most of all where that element is among its competing phases.", "r²SCAN can give a metal moments that are too large, or that the real one lacks, and can choose the wrong order."], "structure": {"cell": {"a": 2.945, "b": 4.195, "c": 16.329}, "sites": [["Cr", "2a", 0, 0, 0], ["Cr", "4k", 0, 0, 0.2562], ["Cr", "4l", 0, 0.5, 0.128], ["Fe", "2d", 0, 0, 0.5], ["Fe", "4l", 0, 0.5, 0.38]], "relaxed_in": "r²SCAN", "starting_structure": "a calculated one from the Alexandria database"}, "values": {"is_altermagnet": false, "largest_spin_moment_within_a_sphere_μB": 2.81}, "ground_state": {"method": "r²SCAN", "program": "dft", "energy_above_hull_meV_per_atom": 170, "magnetic_order": "antiferromagnetic"}, "notes_on_the_results": {"notes": ["In the calculated order, spins are parallel out to 2.45 Å, and opposed in all of the Cr2–Fe2 pairs at 2.50 Å and in all of the Cr1–Cr3 pairs at 2.56 Å. An element's sites are numbered as they come in the structure. The real crystal's pattern can be another.", "It isn't an altermagnet, since a translation takes one spin's atoms to the other's, which makes the two spins' bands the same at every k-point. None of the orders that were searched is one."]}}